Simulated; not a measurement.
{"formula": "Sr2CuO2Br", "space_group": "R-3m", "property": "point defect", "of": {"defect": "Sr vacancy"}, "method": {"name": "HSE06 supercell at one k-point, with the atoms held where r²SCAN left them after a search in PBEsol, and corrected for its size", "program": "VASP 6.6.1, with our DFT code for the band gap and the permittivities, and pydefect 0.10.1 for the correction"}, "notes": ["The remaining notes are on the crystal's structure and ground state.", "r²SCAN puts Cu's and Ag's filled d levels too high, so such a compound's gap is typically 0.8 to 1.5 eV too narrow, and can close."], "caution": "Some of these results are doubtful; see the notes after them.", "values": {"stable_charges": null, "transition_levels": null}, "structure": {"cell": {"a": 4.043, "c": 28.322}, "sites": [["Sr", "6c", 0, 0, 0.2475], ["Cu", "3a", 0, 0, 0], ["O", "6c", 0, 0, 0.0633], ["Br", "3b", 0, 0, 0.5]], "relaxed_in": "r²SCAN", "starting_structure": "a measured one from the Crystallography Open Database"}, "ground_state": {"method": "r²SCAN", "program": "our DFT code", "energy_above_hull_meV_per_atom": 0, "magnetic_order": "none"}, "notes_on_the_results": {"notes": ["Charges from +2 to −2 were calculated, in a supercell of 48 atoms whose images lie 10.7 Å apart. There, at one mean-value k-point, away from Γ, VASP relaxed 24 defect structures with PBEsol, and then, with r²SCAN, the best at each charge that the defect held. A relaxation stops, often at its first step in the second functional, once it is predicted to gain under 4 meV more in the first or 8 meV in the second, and that gain is counted. One that runs out of steps may have up to 50 meV left. The size correction (after Kumagai and Oba) uses a static permittivity of 7.4.", "VASP then ran HSE06 on four of the defect's structures and on the perfect cell, with the atoms held. Those are the states that were stable in r²SCAN or might become so, and the hybrid hasn't tested any other charge. The valence-band top is the perfect cell's highest level, moved by r²SCAN's step from its k-point to the true top, and the gap of 4.2 eV is HSE06's by our DFT code.", "Its levels in HSE06 aren't settled, since not every run finished soundly.", "Counting from the valence-band top, the study from r²SCAN's energies, in the same gap, has (0/−1) at 1.43 eV; (−1/−2) at 1.97 eV.", "These further numbers aren't settled. By HSE06's own states, at −1 and −2, (−1/−2) lies 1.61 eV above the valence-band top."], "on_the_method": {"known_error": "This sort of defect wasn't checked systematically, but donors' levels deeper than 0.1 eV were 0.3 eV from measured ones on average, and anion vacancies' 0.5 eV."}}, "run_times": {"this_property": ["Our DFT code, r²SCAN single point (6 atoms, 100 k-points): 4 s on 4 vCPUs (AMD EPYC).", "Our DFT code, HSE06 single point with band energies (6 atoms, 100 k-points, bands at 1 k-point): 21 s on 16 vCPUs (AMD EPYC).", "Our DFT code, r²SCAN single point with band energies (6 atoms, 144 k-points, bands at 4 k-points): 4 s on 4 vCPUs (AMD EPYC).", "Our DFT code, r²SCAN DFPT Γ-point phonons, permittivity and Born charges with their ground state (6 atoms, 121 k-points, further k-points of its own for the field's response): 15 s on 16 vCPUs (AMD EPYC).", "pydefect, finite-size charge corrections, 28 runs: 2 to 4 s each on 4 vCPUs, summing to 69 s.", "Its runs, timed or not, include those on the perfect crystal, and the semilocal search for the defect's structures."]}}